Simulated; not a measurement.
{"formula": "CaMg2Sb2", "space_group": "P-3m1", "property": "Seebeck coefficient against doping and temperature", "of": {"carriers": "holes"}, "method": {"name": "Boltzmann equation at a constant relaxation time, on HSE06's bands with spin–orbit coupling, as our own script fitted them to its levels and r²SCAN's", "program": "The DFT code and BoltzTraP2 26.3.1"}, "notes": ["BoltzTraP2 interpolated the bands from 266 k-points that symmetry leaves distinct, and misses further points near the edges by about 1 meV.", "Each mass is that of one parabolic band with as many holes and the same conductivity or Seebeck coefficient.", "The values without an axis are for grains of all orientations side by side.", "While one sign of carrier conducts, the coefficient depends on how the relaxation time changes with energy, and not on its length. The second set of values has scattering in proportion to the density of states, which in doped crystals missed measurements by more, nearly always falling short, and sometimes had the wrong sign.", "Doping only moves the Fermi level in the static crystal's bands, which is crude at 10²¹ per cm³. Phonon drag and polarons are left out, and whether the crystal can be so doped or so heated isn't calculated.", "The remaining notes are on the crystal's structure and ground state.", "Without spin–orbit coupling, a narrow gap in r²SCAN+rVV10 of a compound of Sb, Te, Hg or Tl can be too wide as well as too narrow.", "With spin–orbit coupling a gap in r²SCAN+rVV10 is usually too narrow, so it needn't be nearer the real one than the gap without."], "caution": "Some of these results are doubtful; see the notes after them.", "values": {"net_doping_per_cm3": [1e+18, 1e+19, 1e+20, 1e+21], "seebeck_coefficient_microvolt_per_K": {"300 K": [349, 175, 73, null], "600 K": [475, 285, 133, null], "900 K": [544, 355, 181, null]}, "seebeck_coefficient_with_scattering_by_density_of_states_microvolt_per_K": {"300 K": [269, 101, 32, null], "600 K": [381, 194, 65, null], "900 K": [451, 260, 101, null]}, "seebeck_coefficient_by_axis_microvolt_per_K": {"a": {"300 K": [363, 193, 85, null], "600 K": [501, 310, 146, null], "900 K": [562, 375, 194, null]}, "c": {"300 K": [341, 163, 60, null], "600 K": [454, 263, 116, null], "900 K": [526, 332, 164, null]}}, "conductivity_over_relaxation_time_1e18_per_ohm_m_s": {"300 K": [0.09, 0.82, 6.5, null], "600 K": [0.073, 0.71, 6.2, null], "900 K": [0.065, 0.64, 5.8, null]}, "conductivity_over_relaxation_time_by_axis_1e18_per_ohm_m_s": {"a": {"300 K": [0.053, 0.5, 5.3, null], "600 K": [0.051, 0.51, 5.1, null], "900 K": [0.05, 0.5, 4.9, null]}, "c": {"300 K": [0.17, 1.5, 9.0, null], "600 K": [0.12, 1.1, 8.4, null], "900 K": [0.094, 0.91, 7.6, null]}}, "undoped_seebeck_coefficient_microvolt_per_K": {"600 K": -165, "900 K": -166}, "undoped_seebeck_coefficient_with_scattering_by_density_of_states_microvolt_per_K": {"600 K": 534, "900 K": 289}, "undoped_seebeck_coefficient_by_axis_microvolt_per_K": {"a": {"600 K": -529, "900 K": -384}, "c": {"600 K": 717, "900 K": 461}}, "undoped_conductivity_over_relaxation_time_1e18_per_ohm_m_s": {"600 K": 9.3e-05, "900 K": 0.0072}, "undoped_conductivity_over_relaxation_time_by_axis_1e18_per_ohm_m_s": {"a": {"600 K": 9.9e-05, "900 K": 0.008}, "c": {"600 K": 8.2e-05, "900 K": 0.0056}}, "undoped_carriers_of_each_sign_per_cm3": {"600 K": 570000000000000.0, "900 K": 4.8e+16}, "fermi_level_below_the_valence_band_top_eV": {"300 K": [-0.04, 0.04, 0.17, null], "600 K": [-0.14, -0.02, 0.15, null], "900 K": [-0.28, -0.1, 0.12, null]}, "conductivity_mass_in_electron_masses": {"300 K": [0.31, 0.34, 0.43, null], "600 K": [0.38, 0.4, 0.45, null], "900 K": [0.44, 0.44, 0.49, null]}, "seebeck_mass_in_electron_masses": {"300 K": [0.32, 0.36, 0.54, null], "600 K": [0.43, 0.45, 0.55, null], "900 K": [0.51, 0.52, 0.58, null]}, "highest_power_factor_over_relaxation_time_1e10_W_per_m_K2_s": {"300 K": 3.5, "600 K": 11, "900 K": 21}, "doping_at_that_power_factor_per_cm3": {"300 K": 9e+19, "600 K": 1e+20, "900 K": 3e+20}, "seebeck_coefficient_at_that_power_factor_microvolt_per_K": {"300 K": 77, "600 K": 112, "900 K": 116}, "with_a_coefficient_of_at_least_100_microvolt_per_K": {"highest_power_factor_over_relaxation_time_1e10_W_per_m_K2_s": {"300 K": 3.3}, "doping_at_that_power_factor_per_cm3": {"300 K": 5e+19}, "seebeck_coefficient_at_that_power_factor_microvolt_per_K": {"300 K": 100}}, "gap_of_these_bands_eV": 1.14}, "structure": {"cell": {"a": 4.647, "c": 7.523}, "sites": [["Ca", "1a", 0, 0, 0], ["Mg", "2d", "1/3", "2/3", 0.3687], ["Sb", "2d", "1/3", "2/3", 0.7548]], "relaxed_in": "r²SCAN+rVV10", "starting_structure": "a measured one from the Crystallography Open Database"}, "ground_state": {"method": "r²SCAN+rVV10", "program": "dft", "energy_above_hull_meV_per_atom": 0, "magnetic_order": "none"}, "notes_on_the_results": {"notes": ["The bands are r²SCAN's, corrected by a fit to HSE06's own levels at 43 k-points. Near the edges the fit misses a point that is left out of it by about 2 meV, on average.", "The bands have a gap of 1.14 eV, against a gap of 1.00 eV in r²SCAN with spin–orbit coupling.", "Within 0.3 eV of their top, the valence bands have maxima at Γ (one valley) and at Γ (one valley, 0.12 eV lower).", "The undoped values hang on the gap, and the coefficient above all on the assumption that electrons and holes have the same relaxation time. At 600 and 900 K the two sets disagree even in its sign, so the bands alone don't settle it. At 600 and 900 K they hold only for a perfect crystal, since a real one's defects can outnumber so few carriers. At 600 K the coefficient can be tens of μV/K off, since the sums count no state over 18 kT from the Fermi level. At 300 K the gap is too wide for the sums to give them.", "A null Seebeck coefficient at one doping is where the Fermi level would lie over 0.5 eV beyond the gap, which wasn't calculated.", "The highest power factor is sought among the dopings of 10¹⁷ to 10²¹ per cm³ that give the coefficient the carriers' own sign, and leave the Fermi level within 0.5 eV of the gap. At 300 K its coefficient is under 100 μV/K in size, so the carriers' own conduction of heat would leave a poor thermoelectric."], "on_the_method": {"known_error": "In our only tests with gaps over 1 eV in r²SCAN, on three oxides and TiCoSb, whose gaps reach 2.2 eV, it fell short of all 14 measured coefficients, typically by a third."}}, "run_times": {"this_property": ["r²SCAN single point, 2 runs (5 atoms): 6 s (75 k-points) and 7 s (320 k-points) on 4 vCPUs (AMD EPYC).", "r²SCAN single point with band energies, 2 runs (5 atoms, 75 k-points): 6 s (bands at 21 k-points) and 8 s (bands at 68 k-points) on 4 vCPUs (AMD EPYC).", "r²SCAN+SOC single point with band energies, 3 runs (5 atoms, 75 k-points): from 7 s (bands at 4 k-points) to 16 s (bands at 40 k-points) on 4 vCPUs (AMD EPYC), summing to 33 s.", "r²SCAN+SOC single point with band energies, 2 runs (5 atoms, 75 k-points): 14 s (bands at 124 k-points) and 16 s (bands at 138 k-points) on 16 vCPUs (AMD EPYC).", "Gaussian-process model of a hybrid's correction to the bands, 3 runs: 1 to 2 s each on 4 vCPUs (Intel Xeon), summing to 5 s.", "HSE06+SOC single point with band energies, 2 runs (5 atoms, 75 k-points, light settings): 68 s (bands at 18 k-points) and 76 s (bands at 13 k-points) on 16 vCPUs (AMD EPYC).", "BoltzTraP2, band interpolation and Boltzmann transport (5 atoms, 6 bands, 266 irreducible k-points): 21 s on 4 vCPUs (Intel Xeon).", "BoltzTraP2, band interpolation and search for valleys (5 atoms, 6 bands, 266 irreducible k-points): 15 s on 4 vCPUs (Intel Xeon).", "Together these used 53 vCPU-minutes."]}}